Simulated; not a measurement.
{"formula": "SrGaTeO6", "space_group": "P-31c", "property": "orbital make-up of the electronic states", "method": {"name": "r²SCAN, with Löwdin's projections of the states", "program": "our DFT code", "known_error": "In our tests on 61 crystals, our DFT code and VASP agreed within 0.05 eV on a centre and 1 point on a share nine times in ten, but another choice of orbitals often changes a share by 10 to 60% of itself, and typically moves a centre by 0.1 eV, or by 0.3 for an early metal's d and 0.7 for a metal's p."}, "notes": ["Our DFT code projects the states on free atoms' orbitals, made orthogonal by Löwdin's method, and our own script averages over energy, so counts and shares are approximate.", "A shell's centre is the mean energy of the middle 80% of its filled states, over all its element's atoms, and its marks are the means around their 10% and 90% points. Its count includes its share of the bonds, so a formally empty shell has one too.", "What a shell has below the lowest energy that is counted, as in the 2s bands of N, O and F, is left out, so its count can be short.", "Energies are from the Fermi level, and states are counted down to −12 eV, or −17 for Ga 4s and Te 5s. A shell may have gaps between its marks, so its centre is a mean and needn't be a level. Weight in a distant band can pull a mark far out, and the centre too.", "Densities of states are of both spins, and are converged to about 5%, except beside narrow peaks and in dips. Those at the Fermi level are averaged over about 0.1 eV, so beside a steep edge they take in its tail.", "The rest of the states lies in shells that aren't named, such as most elements' outer s, or in no orbital, as between the atoms. Most metals' empty p shells aren't projected on, so their neighbours' counts and shares take in part of that weight.", "The empty d shell of Sr is projected on for the shares, and not for the counts.", "The d shell of Sr is wide enough to take in part of the neighbours' states, so its weight at the Fermi level can be too high.", "These states are calculated without spin–orbit coupling, which would split Te 5p.", "The remaining notes are on the crystal's structure and ground state.", "Without a U, r²SCAN can turn an insulating oxide or halide with moments into a metal.", "r²SCAN can give a metal moments that are too large, or that the real one lacks, and can choose the wrong order."], "structure": {"cell": {"a": 5.184, "c": 10.719}, "sites": [["Sr", "2b", 0, 0, 0], ["Ga", "2c", "1/3", "2/3", 0.25], ["Te", "2d", "2/3", "1/3", 0.25], ["O", "12i", 0.0084, 0.3827, 0.649]], "relaxed_in": "r²SCAN", "starting_structure": "a calculated one from the Alexandria database"}, "values": {"filled_shells": {"Ga 4s": {"electrons_per_atom": 0.5, "centre_eV": -5.41, "lower_mark_eV": -8.3, "upper_mark_eV": -4.6}, "Ga 4p": {"electrons_per_atom": 0.7, "centre_eV": -3.36, "lower_mark_eV": -5.2, "upper_mark_eV": -1.8}, "Te 5s": {"electrons_per_atom": 0.7, "centre_eV": -8.77, "lower_mark_eV": -9.4, "upper_mark_eV": -8.3}, "Te 5p": {"electrons_per_atom": 1.2, "centre_eV": -4.74, "lower_mark_eV": -5.2, "upper_mark_eV": -3.6}, "O 2p": {"electrons_per_atom": 5.0, "centre_eV": -2.01, "lower_mark_eV": -5.0, "upper_mark_eV": -0.5}}, "states_at_the_fermi_level_per_eV_per_atom": 0.86, "mean_states_per_eV_per_atom_in_ranges_from_the_fermi_level": {"−1.5 to 0 eV": 1.18, "−0.3 to 0 eV": 0.57, "0 to 0.3 eV": 0.36, "0 to 1.5 eV": 0.071}, "shares_at_the_fermi_level_percent": {"O 2p": 97, "Sr 4d": 1, "the rest": 2}, "states_at_the_fermi_level_per_eV_per_atom_of_its_element": {"Sr 4d": 0.073, "Ga 4s": 0.0, "Ga 4p": 0.01, "Te 5s": 0.001, "Te 5p": 0.004, "O 2p": 1.25}}, "ground_state": {"method": "r²SCAN", "program": "our DFT code", "energy_above_hull_meV_per_atom": 122, "magnetic_order": "ferromagnetic", "kind_of_order_is_decided_in_this_method": false}, "notes_on_the_results": {"notes": ["Within 1.5 eV of the Fermi level the density of states, per eV and atom and averaged over about 0.1 eV, is highest (1.67) at −1.00 eV. It stays above half of that from −1.58 to −0.38 eV, which reaches beyond those 1.5 eV. Within 1.5 eV of the Fermi level it is lowest (0.000) at the upper end of that range."]}, "run_times": {"this_property": ["Our DFT code, r²SCAN single point with density of states, 2 runs (18 atoms, 256 k-points, 1,350-point k-mesh for the density of states, spin-polarised): 52 to 53 s each on 16 vCPUs (AMD EPYC).", "Of these, the runs added for the analysis of the shells (methods run: r²SCAN) used 14 vCPU-minutes.", "Of these, the runs added for the analysis of the Fermi level (methods run: r²SCAN) used 14 vCPU-minutes.", "A calculation may also rest on runs that weren't added for it."]}}